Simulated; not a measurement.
{"formula": "Zr5Ga2Sn", "space_group": "I4/mcm", "property": "magnetic ordering temperature, exchange couplings and magnons", "method": {"name": "r²SCAN linear response, with a classical Monte Carlo", "program": "The DFT code and UppASD 6.0.2"}, "notes": ["The spins are turned slightly, with all the electrons free to relax, and the energy is mapped on E = −Σ J e·e over pairs of unit vectors, so a positive J favours parallel spins.", "The Curie–Weiss temperature is much rougher than an ordering temperature, and can have the wrong sign where couplings compete.", "A coupling's neighbours are the number of such pairs that an atom of its first site has, on average.", "An element's sites are numbered as they come in the structure.", "The values leave out spin–orbit coupling.", "The remaining notes are on the crystal's structure and ground state.", "r²SCAN can give a metal moments that are too large, or that the real one lacks, and can choose the wrong order."], "caution": "Some of these results are doubtful; see the notes after them.", "structure": {"cell": {"a": 7.28, "c": 12.849}, "sites": [["Zr", "4c", 0, 0, 0], ["Zr", "16l", 0.166, 0.666, 0.1458], ["Ga", "8h", 0.3696, 0.8696, 0], ["Sn", "4a", 0, 0, 0.25]], "relaxed_in": "r²SCAN", "starting_structure": "a calculated one from the Alexandria database"}, "values": {"curie_temperature_K": 200, "mean_field_temperature_K": 379, "curie_weiss_temperature_K": 371, "model_keeps_the_order": true, "magnon_bandwidth_meV": 549, "mean_spins_with_what_they_induce_μB": {"Zr1": 1.16, "Zr2": 0.67}, "chief_couplings": [{"pair": "Zr2–Zr2", "distance_Å": 3.19, "neighbours": 1, "J_meV": 31.5}, {"pair": "Zr2–Zr2", "distance_Å": 3.42, "neighbours": 1, "J_meV": 2.6}, {"pair": "Zr2–Zr2", "distance_Å": 3.61, "neighbours": 2, "J_meV": -2.2}, {"pair": "Zr2–Zr2", "distance_Å": 3.75, "neighbours": 1, "J_meV": -1.8}, {"pair": "Zr2–Zr2", "distance_Å": 3.84, "neighbours": 4, "J_meV": -5.4}, {"pair": "Zr2–Zr2", "distance_Å": 5.55, "neighbours": 2, "J_meV": 4.3}, {"pair": "Zr1–Zr2", "distance_Å": 3.3, "neighbours": 8, "J_meV": 21.9}, {"pair": "Zr1–Zr2", "distance_Å": 5.3, "neighbours": 8, "J_meV": 4.5}, {"pair": "Zr1–Zr2", "distance_Å": 5.34, "neighbours": 8, "J_meV": 3.0}, {"pair": "Zr1–Zr1", "distance_Å": 5.15, "neighbours": 4, "J_meV": -6.4}]}, "ground_state": {"method": "r²SCAN", "program": "dft", "energy_above_hull_meV_per_atom": 19, "magnetic_order": "ferromagnetic"}, "notes_on_the_results": {"notes": ["In this calculation it is a metal. The moment on Sn (0.13 μB) counts as induced, and not as a spin. Induced moments are by Hirshfeld's partitioning.", "All of one atom's couplings add up to: Zr1 +160, Zr2 +75.6 meV. The model fades them out between 12 and 24 Å, and each sum is of the faded ones, though the chief couplings are given whole. Couplings that aren't listed change these sums markedly.", "In the model this order is stable against every small turn, so no spiral, canting or other order lies lower.", "Moments this small change their size as they turn, which the model leaves out, so the temperatures may be wrong by a factor of two or more. Couplings that oppose this order cancel 47% of those that favour it. The Monte Carlo's figure is sensitive to errors in that share.", "The magnons are from linear spin-wave theory without anisotropy, and the stiffness D of ħω = Dq² is 174 meV Å², the geometric mean of three principal values that run from 110 to 440. That is an exchange stiffness A of 1.6 pJ/m. But the long waves depend too much on distant couplings for that to be given as a value. The higher magnons would be broadened by the electrons' spin flips. The model holds these small moments at a fixed size, so its magnons may be far off.", "The response is on a k-mesh of 245 points, with a smearing of 0.1 eV.", "A metal's distant couplings converge slowly. In our test on 142 metals of up to 16 atoms, by the force theorem, a k-mesh 1.5 times as fine, with the couplings faded out by 36 Å, changed the mean-field temperature by a median 1%. It changed those stiffnesses and magnon speeds that we would give as values by a median 3%, and one in ten by over 14%, and it reversed the order's stability against small turns in 9 of the metals."]}, "run_times": {"this_property": ["r²SCAN single point (16 atoms, 75 k-points, spin-polarised, light settings): 18 s on 4 vCPUs (AMD EPYC).", "r²SCAN single point with exchange couplings (16 atoms, 245 k-points, spin-polarised): 20 min on 16 vCPUs (Intel Xeon).", "UppASD, classical Heisenberg Monte Carlo temperature scan with the model's ground state and spin waves (10 spins and 8,526 couplings per cell, supercells of some thousands of spins): 7.3 min on 4 vCPUs (AMD EPYC).", "Together these used 5.9 vCPU-hours."]}}